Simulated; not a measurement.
{"formula": "Cu3Sn", "space_group": "Cmcm", "property": "surface energy and work function", "of": {"face": "(1 3 0)", "terminations": ["half a plane of Sn, with half a plane of Cu at 0.30 Å, Cu at 0.53 Å, Cu at 0.68 Å, 2 Cu at 0.94 Å and 2 Sn at 1.23 Å beneath it as cut", "half a plane of Cu, with half a plane of Sn at 0.28 Å, Cu at 0.55 Å, Cu at 0.66 Å, CuSn at 0.92 Å, 2 Cu at 1.24 Å, Cu at 1.45 Å, Cu at 1.58 Å, 2 Cu at 1.86 Å, 2 Sn at 2.15 Å, 2 Cu at 2.44 Å, Cu at 2.72 Å, Cu at 2.85 Å, 2 Cu at 3.06 Å, CuSn at 3.38 Å, Cu at 3.64 Å, Cu at 3.75 Å, 2 Sn at 4.04 Å, 2 Cu at 4.33 Å and Cu at 4.59 Å beneath it as cut"]}, "method": {"name": "r²SCAN on a slab", "program": "dft", "known_error": "In our r²SCAN tests, work functions were 0.2 eV too low on average and up to 0.7 (37 faces of 16 crystals), and five elements' mean surface energies within 21% of measurement; compounds' are untested."}, "notes": ["The surface stress is rough: in our test on one face of a metal, it went from 0.8 to 1.9 N/m with the mesh and the thickness.", "The cut isn't flat, but goes round some atoms.", "The cut breaks 29.1 Cu–Sn (2.70 to 2.78 Å) and 24.6 Cu–Cu (2.57 to 2.99 Å) bonds per nm², for the two new faces together.", "The slab's two sides differ, so its energy and stress are their means, and any pair of numbers is in the order of the terminations.", "The slab is bare and stoichiometric. A learned potential (PET-OMat) chose its cut and starting positions, from which r²SCAN relaxed it, with its middle held. A reconstruction may have been missed, and no other thickness was tried.", "The values leave out spin–orbit coupling.", "The remaining notes are on the crystal's structure and ground state.", "r²SCAN puts grey tin, the reference for Sn, about 0.1 eV per atom too far below white tin, the metal (against the real difference in Mehl et al., arXiv:2010.07168). So a metal's formation energy can be about 0.1 eV too high for each Sn atom, as our fit to measured intermetallics also finds, with a wide scatter. That changes its energy above the hull only where elemental Sn is a competing phase."], "structure": {"cell": {"a": 5.465, "b": 38.391, "c": 4.28}, "sites": [["Cu", "4c", 0, 0.0376, 0.25], ["Cu", "4c", 0, 0.1617, 0.25], ["Cu", "4c", 0, 0.2872, 0.25], ["Cu", "4c", 0, 0.4131, 0.25], ["Cu", "8g", 0.2373, 0.9805, 0.25], ["Cu", "8g", 0.2441, 0.6055, 0.25], ["Cu", "8g", 0.2463, 0.7307, 0.25], ["Cu", "8g", 0.2484, 0.8557, 0.25], ["Sn", "4c", 0, 0.5426, 0.25], ["Sn", "4c", 0, 0.6681, 0.25], ["Sn", "4c", 0, 0.793, 0.25], ["Sn", "4c", 0, 0.9171, 0.25]], "relaxed_in": "r²SCAN", "starting_structure": "a measured one from the Crystallography Open Database", "slab": {"atoms": 96, "thickness_A": 15.1, "surface_cell": {"a": 4.28, "b": 20.87, "gamma": 90.0}}}, "values": {"mean_surface_energy_J_per_m2": 1.02, "work_function_eV": [4.46, 4.51], "mean_tensile_surface_stress_averaged_over_directions_N_per_m": 1.7, "outer_atoms_move_out_from_slab_middle_A": [{"Sn": 0.01}, {"Cu": -0.3}]}, "ground_state": {"method": "r²SCAN", "program": "dft", "energy_above_hull_meV_per_atom": 30, "magnetic_order": "none"}, "notes_on_the_results": {"notes": ["Another cut of this face gives 1.02 J/m², as the mean of its two sides.", "Another cut of this face gives 1.09 J/m²."]}, "run_times": {"this_property": ["The learned potential PET-OMat, first guess at the structure, which DFT may not use (32 atoms): 18 s on 4 vCPUs (AMD EPYC).", "The learned potential PET-OMat, screening and relaxations of candidate slabs, 3 runs (at most 112 atoms): from 93 s (1 face) to 4.1 min (9 faces) on 16 vCPUs, summing to 7.4 min.", "r²SCAN relaxation in a fixed cell, 7 runs (cell with vacuum): from 41 s (32 atoms, 63 k-points, 4 steps) to 5.7 min (96 atoms, 18 k-points, 4 steps) on 16 vCPUs (AMD EPYC), summing to 21 min.", "r²SCAN single point, 9 runs: from 60 s (32 atoms, 130 k-points, cell with vacuum) to 5.5 min (96 atoms, 39 k-points, cell with vacuum) on 16 vCPUs (AMD EPYC), summing to 24 min.", "r²SCAN single point (32 atoms, 520 k-points): 5 s on one H100 GPU.", "Together these used 14 vCPU-hours and 5 s of an H100.", "These runs were for 7 cuts of its faces together."]}}